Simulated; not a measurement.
{"formula": "ZrZn7", "space_group": "P4/mmm", "property": "electric field gradients and quadrupole couplings", "method": {"name": "r²SCAN", "program": "dft", "known_error": "In our tests on 74 crystals, 83 quadrupole couplings of various elements lay typically 10% from the measured ones, and within 25% four times in five, though small ones can be far off."}, "notes": ["The gradients are for atoms at rest. Vzz is the tensor's principal value of largest size. A coupling is the size of eQVzz/h, for the isotope's tabulated quadrupole moment Q (Stone, IAEA, INDC(NDS)-0833, 2021). A site's number counts its element's sites in the structure's order."], "caution": "Some of these results are doubtful; see the notes after them.", "structure": {"cell": {"a": 4.2, "c": 6.89}, "sites": [["Zr", "1a", 0, 0, 0], ["Zn", "1b", 0, 0, 0.5], ["Zn", "1c", 0.5, 0.5, 0], ["Zn", "1d", 0.5, 0.5, 0.5], ["Zn", "4i", 0, 0.5, 0.2672]], "relaxed_in": "r²SCAN", "starting_structure": "a calculated one from the Alexandria database"}, "values": {"sites": {"Zr": {"Vzz_1e21_V_per_m2": 1.85, "asymmetry": 0.0, "isotope": "91Zr", "quadrupole_coupling_size_MHz": 7.87, "highest_NQR_line_MHz": 2.36}, "Zn1": {"Vzz_1e21_V_per_m2": -2.34, "asymmetry": 0.0, "Vzz_axis": "along c", "isotope": "67Zn", "quadrupole_coupling_size_MHz": 6.9, "highest_NQR_line_MHz": 2.07}, "Zn2": {"Vzz_1e21_V_per_m2": 5.46, "asymmetry": 0.0, "Vzz_axis": "along c", "isotope": "67Zn", "quadrupole_coupling_size_MHz": 16.1, "highest_NQR_line_MHz": 4.83}, "Zn3": {"Vzz_1e21_V_per_m2": 3.99, "asymmetry": 0.0, "Vzz_axis": "along c", "isotope": "67Zn", "quadrupole_coupling_size_MHz": 11.8, "highest_NQR_line_MHz": 3.53}, "Zn4": {"Vzz_1e21_V_per_m2": -1.9, "asymmetry": 0.84, "Vzz_axis": "at right angles to c", "isotope": "67Zn", "quadrupole_coupling_size_MHz": 5.6, "highest_NQR_line_MHz": 1.52}}}, "ground_state": {"method": "r²SCAN", "program": "dft", "energy_above_hull_meV_per_atom": 88, "magnetic_order": "none"}, "notes_on_the_results": {"notes": ["At Zr, a coarser mesh of k-points may change the gradient by up to a quarter, or by 0.04 × 10²¹ V/m² where it is small.", "Where the asymmetry is near 1, Vzz's sign and axis say little."]}, "run_times": {"this_property": ["r²SCAN single point with electric field gradients (8 atoms, 3,136 k-points): 15 s on 16 vCPUs (Intel Xeon).", "r²SCAN single point with electric field gradients (8 atoms, 1,536 k-points): 22 s on 4 vCPUs (Intel Xeon).", "Together these used 5.5 vCPU-minutes."]}}